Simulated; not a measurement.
{"defect": "interstitial O", "place": "2.2 Å into the amorphous Al₂O₃ from interface 1, amorphous In₃GaZn₂O₈ under amorphous Al₂O₃", "stack": "amorphous Al₂O₃ on amorphous In₃GaZn₂O₈", "series": ["interstitial O beside site 122 in a stack of amorphous Al₂O₃ on amorphous InGaZnO₄, and in stacks made from the same glass, by the channel's share of In among In and Ga"], "model": "The clean cell has 270 atoms and is 11.0 × 11.0 Å in the plane. It repeats 15 Å of amorphous In₃GaZn₂O₈ and 12 Å of amorphous Al₂O₃, with no vacuum. The periodic stack has 15 Å of amorphous In₃GaZn₂O₈ and 12 Å of amorphous Al₂O₃, with two abrupt interfaces and no hydrogen. Both glasses were melted and quenched together, with walls to keep their cations from mixing, on the learned potential NEP89, and then annealed on the learned potential PET-MAD, while a restraint kept the layers from polarising along the normal. This one was chosen from 8 that r²SCAN relaxed, by their energies, gaps, built-in fields and odd coordinations. It was quenched as InGaZnO₄, and In then replaced half of the Ga, evenly in depth and on the sites with more neighbours. r²SCAN aged it by keeping whichever of 882 local disturbances lowered it, and relaxed its atoms and its period at a fixed area. The glass rearranged on that replacement, with atoms moving by up to 2.1 Å, so a site may have other neighbours than in the InGaZnO₄ stack. It is one model of many possible local structures.", "method": "Plane-wave PAW DFT in our DFT code, with waves that fade out about a cutoff of 510 eV and end at 561, the one k-point (¼, ¼, ¼) and 0.01 eV of Gaussian smearing. The meta-GGA r²SCAN and the screened hybrid HSE06 each relaxed all the atoms, at a fixed lattice. The learned potential PET-MAD, which knows no charge, relaxed 80 starts near this site and proposed 32 forms. Rough neutral single points, and then the relaxed states' orbitals, suggested which charges could be stable with the Fermi level between about -0.2 and 3.9 eV on HSE06's scale below. No charge past ±4 was tried, nor past ±2 in a cell that differs from the clean one only by an O atom or an added H. r²SCAN relaxed the likeliest forms, and some that were built by rule, with the charge +2, +1, 0, −1 or −2. In each charge that it held, it also relaxed any new form among the lowest two that another learned potential found from those forms and 32 or more distortions. That search had two rounds, whose starts and forms are counted together, repeats included. The second had more and other distortions, and handed up to twice as many forms to r²SCAN. HSE06 relaxed the lowest of them and further starts, with the charge +2, +1, 0, −1 or −2. Each charge's lowest state was then solved again, in every functional, with a free spin and a search for lower electronic states. A charge counts only if it stays at the defect. Its periodic images are removed by this study's own solution of Komsa and Pasquarello's model, with a Gaussian charge and a fitted dipole between layers of calculated permittivity, lined up at the far atoms. As a check, HSE06 relaxed each state again in a cell of twice the area, without that search. A layer's band edges are calculated apart, in the same functional on a k-mesh, and lined up by the potential at its inner atoms. They are the bulk material's, and lack a thin layer's confinement, though a monolayer's are those of the lone sheet. A crystal's have r²SCAN's shift from spin–orbit coupling, which nothing else has, and a glass's lie in the tails of its bands. No energy has vibrations or temperature.", "known_errors": "Against 10 measured levels of dangling bonds at Si and SiC under SiO₂, HSE06 was 0.58 eV off on average (28% of the gap). That failed our check, as it did no better between like cases than predicting no change. On Si its +1/0 levels were on average 0.31 eV too low (28%), and its 0/−1 levels 0.13 eV too high (12%). On SiC those of a C adatom over a second-layer C, which may not be the measured centre, were 2.01 eV too high (62%). Against 46 measured levels of main-group defects in bulk crystals, placed in the middle of such stacks' channels, HSE06 gave a value for 43, and was 0.13 eV off on average (7% of the gap). That missed our marks, but beat predicting no change between like cases. Against 24 measured levels of transition metals placed likewise, HSE06 was 0.18 eV off on average (13% of the gap). That passed our check. Against 9 measured levels in insulators, which are less surely assigned, HSE06 gave a value for 7, and was 0.54 eV off on average (8% of the insulator's calculated gap), mostly too low. That missed our marks, but beat predicting no change between like cases. Against 36 measured valence offsets at insulators, HSE06 was 0.73 eV off on average (36% of their size), mostly too low. That missed our marks, but beat predicting no change between like cases. HSE06's isotropic hyperfine couplings were a median of 22% from 9 measured ones. That missed our marks, but beat predicting no change between like cases. A 4×4 k-mesh moved r²SCAN's formation energies of seven defects by up to 0.03 eV (about 1%) in a stack on Si that is 12 Å wide, and a Si vacancy's by 0.18 eV (about 5%) in one of 11 Å. The search for forms had one round unless the method says two, and it can miss a lower one, above all in a glass. After one round, a harder search put some charge over 0.1 eV lower in r²SCAN in 18 of 70 random defects, by 0.55 eV on average (19% of those formation energies) and up to 1.3. After two, a third round did so in 8 of 50 others, by 0.47 eV on average (23% of those formation energies) and up to 1.0. A state with fewer than two unpaired electrons had our DFT code's light search for lower electronic states, and its standard one lowered none of 180 such states. In 139 defects, VASP's r²SCAN levels on the same structures differed by 0.02 eV on average (0.8% of the first layer's HSE06 gap).", "notes": ["In HSE06's charge −2 the added atom has displaced one of the stack's own, which leaves O122 as the interstitial. ", "A cell of twice the area moves HSE06's energy of charge −1 by -0.15 eV, so the values aren't converged to better than that.", "The defect may have further levels in its own layer's wider gap, since a charge whose orbital lies in the bands of amorphous In₃GaZn₂O₈ can't be kept on it here.", "A level within about 1 eV of an edge of amorphous Al₂O₃ may be that of a carrier which the glass traps by itself, beside the defect.", "In charge −2 it lies 3.4 Å into the amorphous Al₂O₃ from interface 1, amorphous In₃GaZn₂O₈ under amorphous Al₂O₃.", "In HSE06 the valence band of amorphous Al₂O₃ reaches into the gap of amorphous In₃GaZn₂O₈, to 0.07 eV, so a level or a Fermi level under that lies in that band.", "At a level outside the gap of amorphous In₃GaZn₂O₈, one of the two charges would in time give its carrier to those bands. It stays at the defect here, since this thin cell's gap is wider or its own atoms hold it."], "conventions": "Edges, levels and orbitals count from each functional's own valence edge of amorphous In₃GaZn₂O₈, where that layer comes nearest to the defect. A formation energy has the Fermi level there, and exchanges atoms with O₂ molecules. Atoms keep their numbers in the clean stack. The near atoms' places count from the defect's centre, with z across the layers. Each is at its periodic image nearest that, so a bond may cross the cell's edge. An IAO charge is an atom's charge in our DFT code's intrinsic atomic orbitals. A distortion includes any shift of whole layers against each other, which so small a cell can exaggerate.", "band_edges_eV": {"HSE06": {"amorphous In₃GaZn₂O₈": {"valence": 0.0, "conduction": 2.26}, "amorphous Al₂O₃": {"valence": 0.07, "conduction": 5.5}}, "HISS": {"amorphous In₃GaZn₂O₈": {"valence": 0.0, "conduction": 3.19}, "amorphous Al₂O₃": {"valence": -0.02, "conduction": 6.48}}, "TASK": {"amorphous In₃GaZn₂O₈": {"valence": 0.0, "conduction": 2.07}, "amorphous Al₂O₃": {"valence": -0.05, "conduction": 6.06}}, "r²SCAN": {"amorphous In₃GaZn₂O₈": {"valence": 0.0, "conduction": 1.18}, "amorphous Al₂O₃": {"valence": 0.05, "conduction": 4.42}}}, "lowest held charges as the Fermi level rises through the gap of amorphous In₃GaZn₂O₈": {"HSE06": ["+1", "0", "−1", "−2"], "HISS": ["+2", "+1", "0", "−1", "−2"], "TASK": ["+1", "0", "−1", "−2"], "r²SCAN": ["+1", "0", "−1"]}, "charge_transition_levels": [{"charges": "+2/+1", "eV": {"HSE06": 0.0, "HISS": 0.45, "TASK": -1.44}, "against amorphous In₃GaZn₂O₈": {"in the gap": ["HSE06", "HISS"], "under the valence edge": ["TASK"]}, "in_HSE06": {"both_charges_can_be_the_lowest": true, "mass_weighted_distortion_angstrom_root_u": 8.7, "note": "The two charges differ in their bonds, so the distortion and any relaxation energy include that rebonding, which may have a barrier.", "from the edges of amorphous In₃GaZn₂O₈, eV": {"over_valence": 0.0, "under_conduction": 2.27}, "from the edges of amorphous Al₂O₃, eV": {"over_valence": -0.07, "under_conduction": 5.51}, "eV in a cell of twice the area": 0.06}}, {"charges": "+1/0", "eV": {"HSE06": 1.17, "HISS": 1.62, "TASK": 0.16, "r²SCAN": 0.28}, "against amorphous In₃GaZn₂O₈": {"in the gap": ["HSE06", "HISS", "TASK", "r²SCAN"]}, "in_HSE06": {"both_charges_can_be_the_lowest": true, "mass_weighted_distortion_angstrom_root_u": 3.8, "note": "The two charges differ in their bonds, so the distortion and any relaxation energy include that rebonding, which may have a barrier.", "from the edges of amorphous In₃GaZn₂O₈, eV": {"over_valence": 1.17, "under_conduction": 1.1}, "from the edges of amorphous Al₂O₃, eV": {"over_valence": 1.1, "under_conduction": 4.34}, "at the fixed atoms of charge +1": {"vertical_level_eV": 2.77, "relaxation_energy_eV": 1.61}, "at the fixed atoms of charge 0": {"vertical_level_eV": 0.11}, "eV in a cell of twice the area": 1.19}}, {"charges": "0/−1", "eV": {"HSE06": 2.0, "HISS": 2.35, "r²SCAN": 0.9}, "against amorphous In₃GaZn₂O₈": {"in the gap": ["HSE06", "HISS", "TASK", "r²SCAN"]}, "in_HSE06": {"both_charges_can_be_the_lowest": true, "mass_weighted_distortion_angstrom_root_u": 9.6, "note": "The two charges differ in their bonds, so the distortion and any relaxation energy include that rebonding, which may have a barrier.", "from the edges of amorphous In₃GaZn₂O₈, eV": {"over_valence": 2.0, "under_conduction": 0.26}, "from the edges of amorphous Al₂O₃, eV": {"over_valence": 1.94, "under_conduction": 3.5}, "eV in a cell of twice the area": 1.76}}, {"charges": "−1/−2", "eV": {"HSE06": 2.05, "HISS": 2.59, "TASK": 1.24, "r²SCAN": 1.31}, "against amorphous In₃GaZn₂O₈": {"in the gap": ["HSE06", "HISS", "TASK"], "over the conduction edge": ["r²SCAN"]}, "in_HSE06": {"both_charges_can_be_the_lowest": true, "mass_weighted_distortion_angstrom_root_u": 8.5, "note": "The two charges differ in their bonds, so the distortion and any relaxation energy include that rebonding, which may have a barrier.", "from the edges of amorphous In₃GaZn₂O₈, eV": {"over_valence": 2.05, "under_conduction": 0.21}, "from the edges of amorphous Al₂O₃, eV": {"over_valence": 1.98, "under_conduction": 3.45}, "eV in a cell of twice the area": 2.08}}], "U = E(q+1) + E(q−1) − 2E(q), in eV, by q": {"+1": {"HSE06": 1.17, "HISS": 1.17, "TASK": 1.6}, "0": {"HSE06": 0.84, "HISS": 0.73, "TASK": 0.9, "r²SCAN": 0.62}, "−1": {"HSE06": 0.05, "HISS": 0.24, "TASK": 0.17, "r²SCAN": 0.41}}, "charge_states": [{"charge": "+2", "formation_energy_eV": {"HSE06": 0.08, "HISS": -0.7}, "in_HSE06": {"net_spin_moment_mu_B": 0, "atoms": [{"atom": "O271", "bonds_angstrom": {"O122": 1.398, "Al183": 1.876, "In25": 2.3}, "bond_angles_degrees": [103.7, 116.2, 116.7], "iao_charge": -0.38}, {"atom": "In25", "bonds_angstrom": {"O106": 2.066, "O117": 2.07, "O229": 2.126, "O225": 2.226, "O271": 2.3}, "iao_charge": 1.31, "iao_charge_in_the_clean_stack": 1.31}, {"atom": "O122", "bonds_angstrom": {"O271": 1.398, "O115": 1.448, "Al146": 1.968}, "bond_angles_degrees": [71.6, 112.9, 117.0], "iao_charge": 0.02, "iao_charge_in_the_clean_stack": -0.89}, {"atom": "Zn44", "bonds_angstrom": {"O193": 1.874, "O138": 1.907, "O74": 2.099, "O104": 2.135}, "bond_angles_degrees": [88.0, 89.1, 89.3, 106.8, 112.8, 153.4], "iao_charge": 1.51, "iao_charge_in_the_clean_stack": 1.52}, {"atom": "O264", "bonds_angstrom": {"Al178": 1.738, "In14": 2.064, "Ga11": 2.237}, "bond_angles_degrees": [89.5, 116.1, 154.0], "iao_charge": -0.91, "iao_charge_in_the_clean_stack": -1.0}, {"atom": "Al178", "bonds_angstrom": {"O264": 1.738, "O262": 1.742, "O101": 1.777, "O259": 1.84}, "bond_angles_degrees": [93.4, 95.4, 114.6, 114.9, 119.3, 120.8], "iao_charge": 1.34, "iao_charge_in_the_clean_stack": 1.33}, {"atom": "Al183", "bonds_angstrom": {"O199": 1.728, "O205": 1.731, "O220": 1.758, "O271": 1.876}, "bond_angles_degrees": [96.1, 103.5, 105.8, 109.2, 112.4, 126.0], "iao_charge": 1.37, "iao_charge_in_the_clean_stack": 1.35}, {"atom": "O134", "bonds_angstrom": {"Al182": 1.767, "Al149": 1.768, "Al171": 2.154}, "bond_angles_degrees": [88.3, 116.2, 126.4], "iao_charge": -0.89, "iao_charge_in_the_clean_stack": -0.89}], "new_bonds_angstrom": {"Ga11–O264": 2.24, "In25–O271": 2.3, "Zn44–O104": 2.13, "O73–Al151": 1.94, "O115–O122": 1.45, "O122–Al146": 1.97, "O122–O271": 1.4, "O134–Al171": 2.15, "O139–Al141": 2.17, "Al178–O259": 1.84, "Al183–O271": 1.88}, "broken_bonds_angstrom": {"In25–O122": 3.18, "Zn44–O264": 2.49, "O122–Al178": 3.96, "O122–Al183": 2.59, "O134–Al179": 2.52, "Al151–O233": 2.58}, "largest_move_of_a_host_atom_angstrom": {"within 5 Å": 1.76, "beyond": 0.62}, "included_correction_for_periodic_images_eV": 0.25, "near_atoms_angstrom": {"O271": [0.05, -0.15, 0.12], "O122": [0.53, -1.38, 0.59], "Al183": [-0.18, 0.87, 1.67], "In25": [1.24, 0.82, -1.6], "O115": [-0.11, -2.52, -0.03], "O205": [-0.02, 2.41, 0.9], "O225": [1.34, -1.38, -1.96], "O199": [-1.6, 0.25, 2.43], "O220": [1.27, 0.53, 2.6], "O264": [-1.93, -0.79, -2.1], "O106": [-0.37, 1.96, -2.19], "O229": [2.44, 1.7, -0.08], "Al146": [1.87, -2.3, -0.52], "O262": [-2.65, -1.45, 0.66], "Al178": [-3.1, -0.66, -0.82], "O101": [-3.13, 1.12, -0.89], "Ga11": [-2.14, 1.4, -2.49], "Al157": [-1.78, -3.06, 0.78], "In14": [-1.04, -2.64, -2.34], "Al171": [1.77, 3.27, 0.49], "O117": [2.07, 1.12, -3.47], "O134": [1.57, 4.02, -1.52], "O193": [-2.67, 0.87, -4.15], "O259": [-4.63, -1.64, -1.09], "Zn44": [-2.56, -0.96, -4.5], "O138": [-1.89, -2.72, -4.19], "Al149": [3.0, 3.87, -2.56], "Al182": [0.91, -5.49, -0.84], "O74": [-4.44, -1.83, -4.89], "O104": [-2.08, -1.17, -6.57]}}, "change of HSE06's formation energy in a cell of twice the area, eV": 0.01}, {"charge": "+1", "formation_energy_eV": {"HSE06": 0.08, "HISS": -0.25, "r²SCAN": 0.78}, "in_HSE06": {"net_spin_moment_mu_B": 1, "atoms": [{"atom": "O271", "bonds_angstrom": {"O122": 1.302, "Al183": 1.899, "In25": 2.302}, "bond_angles_degrees": [102.1, 116.5, 124.3], "iao_charge": -0.22}, {"atom": "O122", "bonds_angstrom": {"O271": 1.302, "Al146": 1.976}, "bond_angles_degrees": [118.7], "iao_charge": -0.13, "iao_charge_in_the_clean_stack": -0.89}, {"atom": "In25", "bonds_angstrom": {"O106": 2.063, "O117": 2.069, "O229": 2.127, "O225": 2.2, "O271": 2.302}, "iao_charge": 1.29, "iao_charge_in_the_clean_stack": 1.31}, {"atom": "Zn44", "bonds_angstrom": {"O193": 1.882, "O138": 1.907, "O74": 2.116, "O104": 2.218}, "bond_angles_degrees": [85.5, 88.3, 90.1, 103.1, 109.6, 158.3], "iao_charge": 1.51, "iao_charge_in_the_clean_stack": 1.52}, {"atom": "O264", "bonds_angstrom": {"Al178": 1.735, "In14": 2.097}, "bond_angles_degrees": [116.2], "iao_charge": -0.94, "iao_charge_in_the_clean_stack": -1.0}, {"atom": "Al178", "bonds_angstrom": {"O264": 1.735, "O262": 1.759, "O101": 1.786, "O259": 1.836}, "bond_angles_degrees": [95.2, 97.3, 110.8, 116.8, 118.0, 119.9], "iao_charge": 1.33, "iao_charge_in_the_clean_stack": 1.33}, {"atom": "Al183", "bonds_angstrom": {"O205": 1.719, "O199": 1.734, "O220": 1.755, "O271": 1.899}, "bond_angles_degrees": [96.2, 98.9, 103.6, 112.0, 112.5, 127.1], "iao_charge": 1.38, "iao_charge_in_the_clean_stack": 1.35}], "new_bonds_angstrom": {"In25–O271": 2.3, "Zn44–O104": 2.22, "O115–Al182": 2.13, "O122–Al146": 1.98, "O122–O271": 1.3, "O134–Al171": 2.1, "Al178–O259": 1.84, "Al183–O271": 1.9}, "broken_bonds_angstrom": {"In25–O122": 3.11, "Zn44–O264": 2.38, "O122–Al178": 4.08, "O122–Al183": 2.52}, "largest_move_of_a_host_atom_angstrom": {"within 5 Å": 1.65, "beyond": 0.5}, "hirshfeld_spins": {"O122": 0.53, "O271": 0.37}, "hyperfine_couplings_MHz": [{"atom": "O122", "isotope": "O-17", "isotropic": -54.7, "principal_values": [-259.8, 46.3, 49.5]}, {"atom": "O271", "isotope": "O-17", "isotropic": -43.1, "principal_values": [-187.1, 27.0, 30.7]}, {"atom": "O115", "isotope": "O-17", "isotropic": -8.8, "principal_values": [-19.3, -3.7, -3.5]}, {"atom": "O229", "isotope": "O-17", "isotropic": -3.9, "principal_values": [-8.5, -1.7, -1.5]}], "localised_orbitals": [{"eV": 2.0, "spin": "down", "filling": 0.0, "share_on_the_near_atoms": 0.96, "largest_shares": {"O122": 0.51, "O271": 0.36}}], "included_correction_for_periodic_images_eV": 0.06, "near_atoms_angstrom": {"O271": [0.2, 0.0, 0.2], "O122": [0.67, -1.09, 0.72], "Al183": [-0.18, 1.05, 1.74], "In25": [1.3, 0.79, -1.67], "O225": [1.28, -1.39, -1.94], "O205": [-0.07, 2.58, 0.96], "O199": [-1.6, 0.3, 2.39], "Al146": [1.68, -2.34, -0.43], "O264": [-1.87, -0.87, -2.07], "O229": [2.34, 1.77, -0.09], "O106": [-0.33, 1.97, -2.15], "O220": [1.25, 0.68, 2.68], "O262": [-2.6, -1.51, 0.64], "O115": [-0.01, -3.23, -0.27], "Al178": [-3.08, -0.69, -0.84], "O101": [-3.12, 1.09, -0.91], "Al157": [-1.58, -3.11, 0.68], "In14": [-0.97, -2.76, -2.22], "O117": [2.05, 1.08, -3.57], "O193": [-2.6, 0.83, -4.12], "O259": [-4.66, -1.6, -1.1], "Zn44": [-2.46, -1.03, -4.37], "O138": [-1.85, -2.82, -4.08], "O74": [-4.36, -1.83, -4.86], "O104": [-2.01, -1.22, -6.53]}}, "change of HSE06's formation energy in a cell of twice the area, eV": 0.07}, {"charge": "0", "formation_energy_eV": {"HSE06": 1.25, "HISS": 1.37, "r²SCAN": 1.06}, "in_HSE06": {"net_spin_moment_mu_B": 0, "atoms": [{"atom": "O271", "bonds_angstrom": {"O122": 1.46, "Al183": 1.806, "In25": 2.144}, "bond_angles_degrees": [87.5, 111.3, 119.9], "iao_charge": -0.46}, {"atom": "In25", "bonds_angstrom": {"O106": 2.088, "O117": 2.102, "O271": 2.144, "O229": 2.15, "O225": 2.214}, "iao_charge": 1.3, "iao_charge_in_the_clean_stack": 1.31}, {"atom": "O122", "bonds_angstrom": {"O271": 1.46, "Al146": 1.86}, "bond_angles_degrees": [114.2], "iao_charge": -0.47, "iao_charge_in_the_clean_stack": -0.89}, {"atom": "Al178", "bonds_angstrom": {"O264": 1.731, "O262": 1.758, "O101": 1.792, "O259": 1.848}, "bond_angles_degrees": [96.6, 97.4, 112.4, 113.3, 117.9, 120.1], "iao_charge": 1.33, "iao_charge_in_the_clean_stack": 1.33}], "new_bonds_angstrom": {"In25–O271": 2.14, "O115–Al182": 2.01, "O122–Al146": 1.86, "O122–O271": 1.46, "O134–Al171": 2.08, "Al178–O259": 1.85, "Al183–O271": 1.81}, "broken_bonds_angstrom": {"In25–O122": 3.0, "O122–Al178": 4.1}, "largest_move_of_a_host_atom_angstrom": {"within 5 Å": 1.64, "beyond": 0.49}, "localised_orbitals": [{"eV": 0.38, "spin": "both", "filling": 1.0, "share_on_the_near_atoms": 0.92, "largest_shares": {"O122": 0.5, "O271": 0.3}}], "included_correction_for_periodic_images_eV": -0.01, "near_atoms_angstrom": {"O271": [0.0, 0.0, 0.0], "O122": [0.69, -1.05, 0.74], "Al183": [-0.12, 0.91, 1.56], "In25": [1.22, 0.76, -1.59], "O225": [1.25, -1.42, -1.94], "O205": [-0.04, 2.56, 0.95], "Al146": [1.61, -2.26, -0.33], "O199": [-1.57, 0.3, 2.38], "O229": [2.37, 1.78, -0.08], "O106": [-0.34, 2.0, -2.21], "O220": [1.25, 0.71, 2.67], "O264": [-1.95, -0.96, -2.16], "O262": [-2.6, -1.5, 0.63], "Al178": [-3.07, -0.7, -0.86], "O115": [-0.03, -3.3, -0.29], "O101": [-3.1, 1.09, -0.94], "Al157": [-1.56, -3.09, 0.68], "O117": [2.01, 1.07, -3.51], "O259": [-4.66, -1.6, -1.11]}}, "change of HSE06's formation energy in a cell of twice the area, eV": 0.09, "higher_forms_without_the_electronic_search": {"r²SCAN": [{"eV_higher": 0.15, "net_spin_moment_mu_B": 0, "new_bonds_angstrom": {"In25–O271": 2.27, "O115–Al182": 2.09, "O122–Al146": 2.03, "O122–O271": 1.51, "O134–Al171": 2.22, "Al178–O271": 1.89, "Al183–O271": 1.92}, "broken_bonds_angstrom": {"In25–O122": 2.94, "O122–Al178": 2.95}}, {"eV_higher": 0.51, "net_spin_moment_mu_B": 0, "new_bonds_angstrom": {"O134–Al171": 2.02, "Al171–O271": 1.93, "O205–O271": 1.49}, "broken_bonds_angstrom": {"O134–Al179": 2.51, "Al171–O205": 2.73}}, {"eV_higher": 0.6, "net_spin_moment_mu_B": 0, "new_bonds_angstrom": {"O122–Al146": 1.93, "O122–O271": 1.46, "Al178–O271": 1.87, "Al183–O271": 1.8}, "broken_bonds_angstrom": {"O122–Al178": 3.06, "O122–Al183": 2.53}}, {"eV_higher": 0.66, "net_spin_moment_mu_B": 0, "new_bonds_angstrom": {"O134–Al171": 2.05, "Al171–O271": 1.91, "Al183–O271": 1.97, "O205–O271": 1.51}, "broken_bonds_angstrom": {"O134–Al179": 2.44, "Al171–O205": 2.87}}, {"eV_higher": 0.75, "net_spin_moment_mu_B": 0, "new_bonds_angstrom": {"O101–O271": 1.5, "Al164–O271": 1.87, "Al178–O271": 1.78}, "broken_bonds_angstrom": {"O101–Al178": 2.72}}]}}, {"charge": "−1", "formation_energy_eV": {"HSE06": 3.25, "HISS": 3.72, "r²SCAN": 1.96}, "in_HSE06": {"net_spin_moment_mu_B": 1, "atoms": [{"atom": "O271", "bonds_angstrom": {"Al178": 1.753, "Al183": 1.821, "In25": 2.128}, "bond_angles_degrees": [110.8, 120.9, 128.3], "iao_charge": -0.8}, {"atom": "O122", "bonds_angstrom": {"Al146": 1.868, "Al183": 1.928}, "bond_angles_degrees": [159.5], "iao_charge": -0.56, "iao_charge_in_the_clean_stack": -0.89}, {"atom": "In25", "bonds_angstrom": {"O106": 2.123, "O271": 2.128, "O117": 2.129, "O229": 2.162, "O225": 2.171}, "iao_charge": 1.31, "iao_charge_in_the_clean_stack": 1.31}, {"atom": "Al178", "bonds_angstrom": {"O264": 1.727, "O271": 1.753, "O262": 1.765, "O101": 1.791}, "bond_angles_degrees": [100.3, 102.3, 103.1, 110.1, 110.4, 127.6], "iao_charge": 1.34, "iao_charge_in_the_clean_stack": 1.33}], "new_bonds_angstrom": {"In25–O271": 2.13, "O115–Al182": 2.15, "O122–Al146": 1.87, "Al178–O271": 1.75, "Al183–O271": 1.82}, "broken_bonds_angstrom": {"In25–O122": 3.04, "O122–Al178": 3.32}, "largest_move_of_a_host_atom_angstrom": {"within 5 Å": 1.67, "beyond": 0.3}, "hirshfeld_spins": {"O122": 0.68, "O271": 0.22}, "hyperfine_couplings_MHz": [{"atom": "O122", "isotope": "O-17", "isotropic": -55.3, "principal_values": [-292.6, 62.9, 63.9]}, {"atom": "O271", "isotope": "O-17", "isotropic": -62.5, "principal_values": [-143.1, -22.7, -21.6]}, {"atom": "O213", "isotope": "O-17", "isotropic": -25.3, "principal_values": [-42.0, -16.9, -16.9]}, {"atom": "Al146", "isotope": "Al-27", "isotropic": -20.1, "principal_values": [-21.6, -20.4, -18.4]}], "localised_orbitals": [{"eV": 3.64, "spin": "down", "filling": 0.0, "share_on_the_near_atoms": 0.9, "largest_shares": {"O122": 0.62, "O271": 0.2}}], "included_correction_for_periodic_images_eV": 0.07, "near_atoms_angstrom": {"O271": [-0.52, 0.35, -0.27], "O122": [0.78, -0.93, 0.85], "Al183": [-0.02, 0.72, 1.44], "In25": [1.05, 0.8, -1.63], "Al178": [-2.12, -0.28, -0.62], "O225": [1.28, -1.35, -1.89], "Al146": [1.57, -2.19, -0.28], "O205": [0.03, 2.5, 1.08], "O199": [-1.53, 0.25, 2.35], "O229": [2.29, 1.77, -0.15], "O262": [-2.58, -1.48, 0.58], "O264": [-1.89, -1.02, -2.16], "O220": [1.28, 0.69, 2.74], "O115": [-0.05, -3.19, -0.26], "O106": [-0.35, 2.16, -2.47], "O101": [-2.98, 1.24, -1.03], "Al157": [-1.59, -3.1, 0.68], "O117": [1.96, 1.07, -3.54]}}, "change of HSE06's formation energy in a cell of twice the area, eV": -0.15, "higher_forms_without_the_electronic_search": {"r²SCAN": [{"eV_higher": 0.05, "net_spin_moment_mu_B": 1, "new_bonds_angstrom": {"In25–O271": 2.15, "In38–O138": 2.48, "O115–Al182": 1.89, "O122–Al146": 1.84, "O134–Al171": 2.03, "Al178–O271": 1.76, "Al183–O271": 1.83}, "broken_bonds_angstrom": {"In25–O122": 3.0, "O122–Al178": 3.36, "O134–Al182": 2.51}}, {"eV_higher": 0.4, "net_spin_moment_mu_B": 1, "new_bonds_angstrom": {"In25–O264": 2.12, "In25–O271": 2.14, "Zn44–O104": 2.18, "O115–Al182": 2.13, "O122–Al146": 1.84, "O134–Al171": 1.96, "Al178–O199": 1.8, "Al178–O271": 1.76, "Al183–O229": 1.82, "Al183–O271": 1.81}, "broken_bonds_angstrom": {"In25–O122": 3.31, "In25–O229": 3.47, "O122–Al178": 3.16, "O134–Al179": 2.7, "Al178–O264": 3.21, "Al183–O199": 3.1}}, {"eV_higher": 0.7, "net_spin_moment_mu_B": 1, "new_bonds_angstrom": {"In25–O271": 2.13, "In38–O138": 2.43, "O115–Al182": 1.95, "O122–Al146": 1.76, "O122–Al157": 1.85, "O134–Al171": 2.1, "Al178–O271": 1.77, "Al183–O271": 1.76}, "broken_bonds_angstrom": {"In25–O122": 3.92, "O122–Al178": 3.59, "O122–Al183": 3.38, "Al157–O260": 2.73}}, {"eV_higher": 0.86, "net_spin_moment_mu_B": 1, "new_bonds_angstrom": {"O115–Al182": 1.89, "O122–Al146": 1.85, "O134–Al171": 1.96, "Al178–O271": 1.77, "Al183–O271": 1.84}, "broken_bonds_angstrom": {"O122–Al178": 3.27, "O134–Al182": 2.72}}]}}, {"charge": "−2", "formation_energy_eV": {"HSE06": 5.3, "HISS": 6.31, "r²SCAN": 3.27}, "in_HSE06": {"net_spin_moment_mu_B": 0, "atoms": [{"atom": "O271", "bonds_angstrom": {"Al178": 1.724, "Al183": 1.819, "In25": 2.081}, "bond_angles_degrees": [108.1, 119.1, 132.3], "iao_charge": -0.9}, {"atom": "In25", "bonds_angstrom": {"O271": 2.081, "O117": 2.129, "O106": 2.173, "O225": 2.175, "O229": 2.177}, "iao_charge": 1.3, "iao_charge_in_the_clean_stack": 1.31}, {"atom": "O122", "bonds_angstrom": {"Al146": 1.813, "Al183": 1.856, "Al167": 1.938}, "bond_angles_degrees": [91.5, 125.7, 137.9], "iao_charge": -0.91, "iao_charge_in_the_clean_stack": -0.89}, {"atom": "In31", "bonds_angstrom": {"O130": 2.027, "O70": 2.056, "O112": 2.137, "O117": 2.228, "O106": 2.401}, "iao_charge": 1.26, "iao_charge_in_the_clean_stack": 1.25}, {"atom": "O206", "bonds_angstrom": {"Zn56": 1.967, "In36": 2.111, "In30": 2.153}, "bond_angles_degrees": [93.2, 112.0, 130.9], "iao_charge": -0.97, "iao_charge_in_the_clean_stack": -0.95}, {"atom": "Zn43", "bonds_angstrom": {"O193": 1.89, "O245": 1.968, "O70": 2.043, "O104": 2.29}, "bond_angles_degrees": [81.7, 89.8, 95.7, 102.0, 109.5, 159.6], "iao_charge": 1.52, "iao_charge_in_the_clean_stack": 1.53}, {"atom": "O85", "bonds_angstrom": {"Ga18": 1.868, "In6": 2.075, "In13": 2.161}, "bond_angles_degrees": [94.8, 102.1, 115.1], "iao_charge": -0.86, "iao_charge_in_the_clean_stack": -0.89}, {"atom": "O97", "bonds_angstrom": {"Al170": 1.803, "Al165": 1.84, "In9": 2.178}, "bond_angles_degrees": [107.0, 111.7, 129.8], "iao_charge": -0.88, "iao_charge_in_the_clean_stack": -0.86}], "new_bonds_angstrom": {"In25–O271": 2.08, "In31–O106": 2.4, "Zn43–O104": 2.29, "O115–Al182": 1.85, "O122–Al146": 1.81, "O122–Al167": 1.94, "O134–Al171": 1.99, "Al178–O271": 1.72, "Al183–O271": 1.82}, "broken_bonds_angstrom": {"In25–O122": 3.38, "In31–O206": 2.67, "Zn43–O85": 2.43, "O97–Al187": 2.38, "O122–Al178": 3.53, "O134–Al182": 2.82}, "largest_move_of_a_host_atom_angstrom": {"within 5 Å": 1.94, "beyond": 0.86}, "included_correction_for_periodic_images_eV": 0.24, "near_atoms_angstrom": {"O271": [-0.54, 0.45, -0.32], "Al183": [0.01, 0.7, 1.39], "O122": [0.79, -0.97, 1.25], "In25": [1.07, 0.86, -1.58], "Al178": [-2.1, -0.21, -0.62], "O225": [1.25, -1.3, -1.75], "Al146": [1.51, -2.02, -0.04], "O205": [0.06, 2.51, 1.0], "O199": [-1.57, 0.28, 2.3], "O229": [2.37, 1.68, -0.04], "O262": [-2.61, -1.45, 0.56], "O264": [-1.95, -0.99, -2.17], "O115": [-0.13, -3.08, -0.16], "O220": [1.22, 0.84, 2.8], "O106": [-0.34, 2.09, -2.68], "O101": [-3.0, 1.27, -1.07], "Al167": [1.34, -0.93, 3.11], "Al157": [-1.72, -3.08, 0.69], "O117": [1.99, 0.97, -3.49], "O193": [-2.75, 0.92, -4.18], "In31": [0.98, 2.6, -4.62], "O112": [-0.06, 4.37, -4.02], "O70": [-0.07, 1.37, -5.89], "O130": [2.68, 3.6, -4.19], "Zn43": [-2.09, 1.1, -5.94], "O104": [-2.01, -1.08, -6.63], "Al165": [0.77, 3.75, 6.14], "O85": [-3.6, 3.0, -6.13], "Ga18": [-5.18, 2.68, -5.2], "O206": [1.35, 3.56, -7.09], "O245": [-2.09, 1.42, -7.88], "In36": [-0.27, 2.48, -7.91], "O97": [1.29, 3.12, 7.79], "In30": [3.25, 2.71, -7.64], "In6": [-3.34, 4.95, -6.8], "Zn56": [0.55, 5.31, -7.51], "In13": [-4.05, 2.19, -8.08], "Al170": [3.03, 3.5, 8.13], "In9": [0.25, 3.18, 9.7]}}, "change of HSE06's formation energy in a cell of twice the area, eV": -0.12, "higher_forms_without_the_electronic_search": {"r²SCAN": [{"eV_higher": 0.45, "net_spin_moment_mu_B": 0, "new_bonds_angstrom": {"In25–O264": 2.11, "In25–O271": 2.09, "In31–O106": 2.47, "In39–O117": 2.41, "Zn44–O104": 2.16, "Zn59–O138": 2.12, "O115–Al182": 1.87, "O122–Al146": 1.81, "O122–Al167": 1.96, "O134–Al171": 1.97, "Al178–O199": 1.82, "Al178–O271": 1.74, "Al183–O229": 1.87, "Al183–O271": 1.82, "Al188–O229": 2.23}, "broken_bonds_angstrom": {"In6–O224": 2.71, "Ga18–O129": 2.7, "In25–O122": 3.69, "In25–O229": 3.57, "O82–Al176": 2.62, "O122–Al178": 3.22, "O134–Al182": 2.66, "Al178–O264": 3.29, "Al183–O199": 2.97}}, {"eV_higher": 0.5, "net_spin_moment_mu_B": 0, "new_bonds_angstrom": {"Ga11–O271": 1.9, "In25–O271": 2.08, "In31–O106": 2.21, "Zn59–O138": 2.23, "O115–Al182": 2.23, "O122–Al146": 1.82, "O134–Al171": 2.0, "Al178–O271": 1.77}, "broken_bonds_angstrom": {"Ga18–O129": 2.64, "In31–O206": 2.73, "O122–Al178": 3.46, "O134–Al179": 2.64}}, {"eV_higher": 0.61, "net_spin_moment_mu_B": 0, "new_bonds_angstrom": {"O122–Al146": 1.88, "O134–Al171": 2.23, "Al164–O271": 1.95, "Al170–O222": 2.17, "Al178–O271": 1.74, "Al183–O271": 1.85}, "broken_bonds_angstrom": {"O97–Al187": 2.59, "O122–Al178": 3.16, "Al165–O222": 2.8}}]}}], "to_add_to_HSE06's_formation_energies_eV": {"with O from amorphous Al₂O₃ that is in equilibrium with the element Al": 5.0}, "charges_tried_and_not_held": {"r²SCAN": {"+2": "a hole lay in the stack's own filled states, wholly or in part"}}, "agreement_of_the_functionals": {"formation_energies_of_one_sign": "3 of 5"}, "run_times": ["r²SCAN relaxation in our DFT code, 23 runs (270 to 271 atoms): 64 to 735 s each on 16 vCPUs (AMD EPYC, AMD EPYC 9755, Intel Xeon, Intel Xeon 6975P-C).", "search of the defect's forms with the learned potential PET-MAD, 2 runs (271 atoms): 410 to 696 s each on 16 vCPUs (AMD EPYC).", "r²SCAN single point with a search for lower states in our DFT code, 5 runs (270 to 271 atoms): 129 to 315 s each on 16 vCPUs (AMD EPYC, AMD EPYC 9755, Intel Xeon, Intel Xeon 6975P-C).", "r²SCAN rough single points on the proposed forms in our DFT code, 8 runs (271 atoms): 103 to 263 s each on 16 vCPUs (AMD EPYC, AMD EPYC 9755, Intel Xeon, Intel Xeon 6975P-C).", "relaxations with a learned potential, and not DFT, 8 runs (271 atoms): 6 to 20 s each on one shared H100.", "HSE06 relaxation in our DFT code, 2 runs (270 to 540 atoms): 25 to 32 s each on one H200.", "HSE06 single point with a search for lower states in our DFT code (270 atoms): 598 s on 32 vCPUs (AMD EPYC).", "HSE06 relaxation in our DFT code, 2 runs (271 atoms): 651 to 800 s each on 32 vCPUs (AMD EPYC, Intel Xeon).", "HSE06 relaxation in our DFT code, 3 runs (271 atoms): 777 to 2,489 s each on 16 vCPUs (AMD EPYC, AMD EPYC 9755, Intel Xeon Platinum 8488C).", "HSE06 single point with a search for lower states in our DFT code, 8 runs (271 atoms): 38 to 170 s each on one H100.", "HISS single point with a search for lower states in our DFT code, 5 runs (271 atoms): 51 to 78 s each on one H100.", "HISS single point with a search for lower states in our DFT code (270 atoms): 909 s on 32 vCPUs (Intel Xeon).", "TASK single point with a search for lower states in our DFT code, 5 runs (271 atoms): 13 to 17 s each on one H100.", "TASK single point with a search for lower states in our DFT code (270 atoms): 136 s on 16 vCPUs (AMD EPYC).", "r²SCAN relaxation in our DFT code (270 atoms): 15 s on one H100.", "HSE06 relaxation in our DFT code, 5 runs (541 atoms): 49 to 124 s each on one H100."]}